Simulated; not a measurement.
{"molecule": "CH2CHO", "what": "The cross section and rate for the ionisation of vinoxy radical by electrons, with its polarisability, in the gas", "formula": "C2H3O", "smiles": "[CH2]C=O", "about": "Each species is calculated as one molecule in vacuum, in its lowest form found. Molecules are chosen to fill series, and some have never been made.", "series": ["The ions of the methyl radicals CH2X, in the gas"], "method": {"structure": "The lowest form found of the neutral, a doublet, from starts that the learned potential OrbMol-v2 proposed. It was relaxed in ωB97X-D3(BJ), in PySCF.", "cross_section": "The binary-encounter-Bethe (BEB) model of Kim and Rudd (Phys. Rev. A 50, 3954), a formula with no fitted constant, on the binding and kinetic energies of Hartree–Fock orbitals from PySCF 2.15.1. Those are in def2-TZVP. The level with the largest share (97%) of the orbital that ωB97X-D3(BJ)'s ion lacks is moved to ωB97M-V's vertical ionisation energy, as is any that lies above that, and the others keep Hartree–Fock's energies, which are often too deep. The rates depend strongly on those levels, so they're rougher than the peak. It's the total over all the ions that a collision gives, but leaves out excitation followed by autoionisation. Orbitals of like energies are listed together.", "on_G₀W₀'s_levels": "The same sum, on ωB97X-D3(BJ)'s orbitals in that basis, with their binding energies from PySCF's G₀W₀ (density-fitted, by analytic continuation), and with no level moved. Each estimates a band of the photoelectron spectrum, without spin–orbit coupling, though beyond about 20 eV a real band often breaks up into satellites. Levels that DFT puts deeper than 40 eV only keep DFT's energies, and are marked so. A level's make-up is Löwdin's, in the free atoms' orbitals. Each spin has levels of its own, which only roughly stand for the ion's multiplets.", "dipole_and_polarisability": "ωB97M-V without its VV10 term, in PySCF, with all electrons in x2c-TZVPPall and diffuse functions. The polarisability is the electronic part alone, from the dipole in small static fields."}, "checks_against_measurements": ["On 13 measured peak cross sections of main-group molecules (etchants, CO2 and halides of Si, Ga, Ge and Sn), BEB on Hartree–Fock's levels is off by a mean of 1.54 Å² (20.6%), and it misses the limits that were set beforehand (20% in values, 50% in their differences, and 85% of those with the right sign). Its mean signed error is -9.8%, and its largest is 3.71 Å². Its differences between related molecules are 38% off, and 10 of the 11 that are clearly not zero have the right sign. On those 13, BEB on G₀W₀'s levels is off by 22.7%, and misses the limits too. On 7 more (alcohols, oxides of nitrogen and C2H2), which are too few to judge, the two are off by 12.5% and 20.6%, or 16.1% and 19.5% with a rough value for SiMe4.", "The rates, and the cross sections away from the peak, aren't checked.", "On 240 measured photoelectron bands up to 20 eV, of 50 small closed-shell molecules with no metal (matched in order), G₀W₀ is off by a mean of 0.24 eV (1.6%) and at most 1.0 eV, which passes the limit of 3% that was set beforehand. On 58 measured first bands of closed shells, many with heavy atoms, G₀W₀ is off by a mean of 0.15 eV (1.3%) and at most 0.5 eV, which passes the limit of 3% that was set beforehand. Radicals' aren't checked.", "On 16 measured polarisabilities (of hydrides, halides, three metallocenes and OsO4), ωB97M-V is off by a mean of 0.31 Å³ (3.6%), which passes the limit of 6% that was set beforehand, as do its trends. It had no case like this one, so this counts as unchecked."], "vertical_ionisation_energy_eV": {"ωB97M-V": 10.17, "PBE0-D3(BJ)": 10.11, "r²SCAN-D4": 10.04, "B2GP-PLYP-D3(BJ)": 10.24, "CCSD(T)": 10.34}, "Hartree–Fock_orbitals_[binding_eV,kinetic_eV,electrons]": [[11.4, 35.2, 1], [11.9, 57.7, 1, "moved to the ionisation energy"], [12.6, 56.9, 1], [13.2, 35.7, 1], [15.8, 34.8, 2], [17.1, 53.2, 2], [17.7, 50.3, 1], [18.7, 41.2, 2], [21.6, 42.1, 2], [26.5, 44.2, 1], [28.2, 42.4, 1], [37.2, 70.1, 1], [38.8, 75.4, 1], [307.1, 435.9, 4], [559.9, 794.5, 2]], "BEB_cross_section_Å²": {"12 eV": 0.104, "15 eV": 0.493, "20 eV": 1.44, "30 eV": 3.28, "50 eV": 5.05, "70 eV": 5.6, "100 eV": 5.64, "200 eV": 4.7, "500 eV": 2.86, "1000 eV": 1.76}, "its_peak": {"eV": 86, "Å²": 5.68}, "BEB_rate_coefficient_for_Maxwellian_electrons_m³_per_s": {"kT = 2 eV": {"value": 7.6e-17, "with_the_methods'_highest_and_lowest_ionisation_energies": [7.2e-17, 7.9e-17]}, "kT = 3 eV": {"value": 7.1e-16, "with_the_methods'_highest_and_lowest_ionisation_energies": [6.9e-16, 7.3e-16]}, "kT = 5 eV": {"value": 5.4e-15, "with_the_methods'_highest_and_lowest_ionisation_energies": [5.3e-15, 5.4e-15]}, "kT = 10 eV": {"value": 3.2e-14, "with_the_methods'_highest_and_lowest_ionisation_energies": [3.2e-14, 3.2e-14]}}, "on_G₀W₀'s_levels": {"G₀W₀_levels_[binding_eV,kinetic_eV,electrons,make-up]": [[10.4, 41.8, 1, "72% C 2p, 27% O 2p"], [10.5, 60.6, 1, "77% O 2p"], [10.8, 60.9, 1, "76% O 2p"], [13.5, 42.6, 1, "51% C 2p, 47% O 2p"], [14.7, 46.7, 1, "54% O 2p, 43% C 2p"], [14.9, 43.4, 2, "37% C 2p, 29% H 1s"], [15.9, 49.4, 2, "41% C 2p, 36% O 2p"], [17.2, 36.9, 2, "52% C 2p, 20% H 1s"], [19.8, 39.9, 2, "33% C 2p, 28% H 1s"], [24.0, 44.1, 1, "51% C 2s, 22% C 2p"], [24.8, 43.9, 1, "54% C 2s, 20% C 2p"], [32.3, 72.6, 2, "56% O 2s, 20% C 2s"], [281.3, 435.4, 4, "99% C 1s", "DFT's"], [523.0, 793.8, 2, "100% O 1s", "DFT's"]], "BEB_cross_section_Å²": {"12 eV": 0.183, "15 eV": 0.614, "20 eV": 1.8, "30 eV": 3.84, "50 eV": 5.74, "70 eV": 6.29, "100 eV": 6.3, "200 eV": 5.2, "500 eV": 3.15, "1000 eV": 1.93}, "its_peak": {"eV": 84, "Å²": 6.36}, "BEB_rate_coefficient_for_Maxwellian_electrons_m³_per_s": {"kT = 2 eV": 1e-16, "kT = 3 eV": 9.2e-16, "kT = 5 eV": 6.6e-15, "kT = 10 eV": 3.8e-14}, "agreement": "Its first level, at 10.42 eV, is 2% above ωB97M-V's vertical ionisation energy. Its peak is 12% above that on Hartree–Fock's levels, and its rate at kT = 3 eV is 29% above theirs."}, "in_ωB97M-V": {"dipole_moment_D": 3.05, "mean_polarisability_Å³": 4.53}, "atoms_in_ωB97X-D3(BJ)_Å": "C 0.000 0.000 0.000; C 1.412 0.196 0.010; O 2.010 0.676 0.970; H -0.500 -0.425 -0.862; H -0.578 0.283 0.872; H 1.968 -0.106 -0.896", "run_times": ["ωB97X-D3(BJ) relaxations of a neutral species, with its vibrations, and its single points in four functionals and with spin–orbit coupling, and its ions at that structure, its Hartree–Fock orbitals and its dipole in small fields, in PySCF (6 atoms): 216 s on 4 vCPUs (AMD EPYC).", "ωB97X-D3(BJ) single points of a neutral and its cation, with the neutral's Hartree–Fock orbitals and G0W0 levels, in PySCF (6 atoms): 14 s on 4 vCPUs (AMD EPYC)."]}